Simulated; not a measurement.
{"formula": "Rb3ScPu2S6", "space_group": "C2/m", "property": "magnetic ground state among collinear orders", "method": {"name": "r²SCAN+rVV10", "program": "dft", "known_error": "On compounds of Ce, Yb and the actinides in our tests, it told rightly whether a magnet has a net moment or is an antiferromagnet in 29 of 41, and gave moments to 30 of 43 that have no magnetic order."}, "notes": ["The moments are spins alone, and a site's is that within a sphere whose radius is about 0.4 of its atom's shortest bond.", "A label such as S1 counts that element's sites, in the structure's order.", "The values with spin–orbit coupling rest on a further run, with no atom moved and the spins started along c. All the others leave it out. A small change in an actinide's spin doesn't show that the coupling matters little.", "A partly filled 5f shell has several states in r²SCAN, and a calculation can end in one that is up to 0.1 eV per atom above the lowest, with another gap and another ranking of the magnetic orders.", "The moments on plutonium are the spins alone, without the orbital moment, which opposes the spin and is usually as large or larger. The real moments on plutonium, and their order, may be quite different, or they may vanish. With five 5f electrons plutonium's real moment is about 1 μB at most, and with six it is zero, so a larger spin here doesn't mean a larger real moment.", "r²SCAN puts the filled 5f levels of plutonium too high and the empty ones too low, so the real gap may be much wider than r²SCAN's.", "With spin–orbit coupling a gap in r²SCAN+rVV10 is usually too narrow, so it needn't be nearer the real one than the gap without."], "caution": "Some of these results are doubtful; see the notes after them.", "values": {"magnetic_order": "antiferromagnetic", "kind_of_order_is_decided_in_this_method": true, "net_moment_μB_per_formula_unit": 0.0, "site_moments_μB": {"Pu": [4.72, -4.72], "S1": [0.04, -0.04], "S2": [0.04, -0.04, 0.0]}, "with_spin_orbit": {"sizes_of_spin_moments_μB": {"Pu": 4.54}}, "without_it_on_the_same_k_points": {"sizes_of_spin_moments_μB": {"Pu": 4.72}}, "list_of_orders": [{"order": "the ground state's order (spins opposed in 1/3 of the Pu–Pu pairs at 4.06 Å, all at 6.99 Å, half at 7.04 Å and all at 7.92 Å)", "energy_meV_per_magnetic_atom": -2.1}, {"order": "spins opposed in none of the Pu–Pu pairs at 4.06 Å, none at 6.99 Å, none at 7.04 Å and all at 7.92 Å", "energy_meV_per_magnetic_atom": 0.0}, {"order": "parallel spins", "energy_meV_per_magnetic_atom": 0}, {"order": "spins opposed in 1/3 of the Pu–Pu pairs at 4.06 Å, none at 6.99 Å, all at 7.04 Å and all at 7.92 Å", "energy_meV_per_magnetic_atom": 0.8}, {"order": "spins opposed in all of the Pu–Pu pairs at 4.06 Å, none at 6.99 Å, none at 7.04 Å and all at 7.92 Å", "energy_meV_per_magnetic_atom": 10.0}]}, "structure": {"cell": {"a": 7.026, "b": 12.161, "c": 7.917, "beta": 107.17}, "sites": [["Rb", "2a", 0, 0, 0], ["Rb", "4g", 0, 0.3306, 0], ["Sc", "2d", 0, 0.5, 0.5], ["Pu", "4h", 0, 0.1664, 0.5], ["S", "4i", 0.2482, 0, 0.6919], ["S", "8j", 0.2218, 0.3419, 0.6908]], "relaxed_in": "r²SCAN+rVV10", "starting_structure": "a calculated one from the Alexandria database"}, "ground_state": {"method": "r²SCAN+rVV10", "program": "dft", "energy_above_hull_meV_per_atom": 10}, "notes_on_the_results": {"notes": ["By their coarse meshes of k-points, the list's energies can be several meV off.", "Spins are opposed in 1/3 of the Pu–Pu pairs at 4.05 Å.", "This is the lowest state found from 11 collinear starts. The list's distances and energies, per Pu, are from rougher runs with fewer k-points, on the structure relaxed from parallel spins. With the two compared states relaxed and with the full k-points, this state lies 3.7 meV per Pu below parallel spins. The list leaves out further states, from +0.9 up.", "In its magnetic order, a distortion shifts atoms by up to 0.02 Å, which is averaged out in the structure that is given.", "The ground state's band edges weren't searched for again with spin–orbit coupling, so its gap with that may be too wide."]}}